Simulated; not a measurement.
{"formula": "GaAl3Sb4", "space_group": "P-43m", "property": "infrared spectrum", "method": {"name": "r²SCAN+rVV10, from the harmonic vibrations at Γ and the Born charges, with the response to a field in r²SCAN", "program": "dft", "known_error": "In our tests of r²SCAN on 200 measured infrared and Raman lines of 41 crystals, half of the frequencies were within 1.6% and nine in ten within 7%, soft ones worst, but no intensity was compared with a measurement."}, "notes": ["By symmetry, the optical modes are A1 + E, seen in Raman spectra alone; 4T2, seen in both Raman and infrared spectra; and 2T1, seen in neither.", "The lines are at their harmonic, transverse frequencies. Stability away from Γ wasn't calculated. Intensities are areas, averaged over directions and for a mole of the formula as it's written. A relative one has the largest as 100, and is null where symmetry forbids the line. Only the main shares of the kinetic energy are given. A line with no motion named may still stretch bonds.", "The values leave out spin–orbit coupling.", "The remaining notes are on the crystal's structure and ground state.", "Without spin–orbit coupling, a narrow gap in r²SCAN+rVV10 of a compound of Sb, Te, Hg or Tl can be too wide as well as too narrow.", "With spin–orbit coupling a gap in r²SCAN+rVV10 is usually too narrow, so it needn't be nearer the real one than the gap without."], "structure": {"cell": {"a": 6.146}, "sites": [["Ga", "1a", 0, 0, 0], ["Al", "3c", 0, 0.5, 0.5], ["Sb", "4e", 0.2494, 0.2494, 0.2494]], "relaxed_in": "r²SCAN+rVV10", "starting_structure": "an ordered model of a disordered alloy, made by putting other elements into a structure from the Materials Project or the Crystallography Open Database and relaxing it with the learned potential PET-OMat"}, "values": {"infrared_active_lines": 4, "strongest_line_cm-1": 313, "its_intensity_km_per_mol": 988, "total_intensity_km_per_mol": 1495, "highest_polar_longitudinal_frequency_cm-1": 341, "lines": [{"frequency_cm-1": 62, "symmetry": "T2", "relative_intensity": 0, "raman_active": true, "kinetic_energy": "Sb 70%, Ga 20%"}, {"frequency_cm-1": 70, "symmetry": "T1", "relative_intensity": null, "raman_active": false, "kinetic_energy": "Sb 82%, Al 18%"}, {"frequency_cm-1": 154, "symmetry": "A1", "relative_intensity": null, "raman_active": true, "kinetic_energy": "Sb 100%"}, {"frequency_cm-1": 159, "symmetry": "E", "relative_intensity": null, "raman_active": true, "kinetic_energy": "Sb 100%"}, {"frequency_cm-1": 207, "symmetry": "T2", "relative_intensity": 19, "raman_active": true, "kinetic_energy": "Ga 67%, Sb 33%", "motion": "stretches Ga–Sb"}, {"frequency_cm-1": 295, "symmetry": "T1", "relative_intensity": null, "raman_active": false, "kinetic_energy": "Al 82%, Sb 18%", "motion": "stretches Al–Sb"}, {"frequency_cm-1": 313, "symmetry": "T2", "relative_intensity": 100, "raman_active": true, "kinetic_energy": "Al 82%, Sb 17%", "motion": "stretches Al–Sb"}, {"frequency_cm-1": 336, "symmetry": "T2", "relative_intensity": 32, "raman_active": true, "kinetic_energy": "Al 96%", "motion": "stretches Al–Sb"}]}, "ground_state": {"method": "r²SCAN+rVV10", "program": "dft", "energy_above_hull_meV_per_atom": 2, "magnetic_order": "none"}, "notes_on_the_results": {"notes": ["The Born charges, as means over directions and each element's atoms, are 1.99 for Ga, 1.76 for Al and −1.82 for Sb. A flat surface's strongest phonon polariton, at which the permittivity is −1, lies at 340 cm⁻¹."]}, "run_times": {"this_property": ["r²SCAN+rVV10 finite-difference Γ-point phonons with their ground state (8 atoms, 5×5×5 k-mesh): 16 s on 16 vCPUs (AMD EPYC).", "r²SCAN DFPT permittivity and Born charges with their ground state (8 atoms, 5×5×5 k-mesh, 7×7×7 k-mesh for the density and further k-points of its own for the field's response): 25 s on 16 vCPUs (AMD EPYC).", "Together these used 11 vCPU-minutes."]}}